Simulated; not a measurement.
{"title": "A matched pair for the selective deposition of HfO₂: Hf(NEtMe)₄, with SiMe₃(NMe₂) as the inhibitor, on Cu(111) and on HfO₂", "precursor": "Hf(NEtMe)₄ [tetrakis(ethylmethylamido)hafnium]", "inhibitor": "SiMe₃(NMe₂) [(dimethylamino)trimethylsilane]", "co-reactant": "H₂O [water]", "series": ["Selective deposition: each precursor, after SiMe₃(NMe₂) [(dimethylamino)trimethylsilane], on two surfaces. The first is bare Cu(111), and the second is amorphous HfO₂ with 6.7 OH per nm²", "Selective deposition: Hf(NEtMe)₄ [tetrakis(ethylmethylamido)hafnium], after each inhibitor, on two surfaces. The first is bare Cu(111), and the second is amorphous HfO₂ with 6.7 OH per nm²"], "method": "Plane-wave PAW DFT, on periodic slabs. Learned potentials quenched any glass and proposed the poses and paths, and r²SCAN+rVV10 refined the lowest, so it gives the structures, bond lengths and charges. The other functionals' energies are single points on those structures, with hybrids only where the slab has a gap. A lower pose or path may exist, and only a few sorts of first reaction were searched. On a layer those were up to three sorts at what is left of the surface, and one attack on the inhibitor.", "known_errors": "Such calculations failed our test of whether they predict a measured selectivity. A kinetic rule, which we fixed beforehand, turned their energies into a call of growth on one surface, on the other, or with no selectivity. It was right for 22 of 50 published cases (44%), where always saying “no selectivity” is right for 25. Of the 25 selective cases it got 6 and had 3 backwards, and it called 9 of the other 25 selective. Where all the functionals agreed it was right for 19 of 38. On 24 further cases it got 11, as does that same guess. This tests the slabs, the energies and that rule together, and says nothing of any one energy's accuracy. The simpler comparisons of rates that are given here weren't tested themselves, and neither they nor the methods' agreement should be read as a forecast of whether or where a film grows. Each surface is one small, ideal patch, which is taken to stay as it is. A rate is that of the most reactive site that was found, however scarce, so a face with few such sites can seem as reactive as one with many. Steps, grain boundaries, dirt, later reactions, the precursor's decomposition in the gas and the growth of nuclei are left out, so a ratio of first steps' rates isn't a film's selectivity. This method's transition states missed our check against measurements: r²SCAN+rVV10 put 18 of 19, mostly of small molecules on silicon and metals, lower against the gas than experiments do, and was off by 0.38 eV on average (76% of their mean size, or 3.7 decades in a rate at 250 °C), and rev-vdW-DF2 by 0.30 eV (59%). A second check judged r²SCAN+rVV10's mean errors by pass marks that we fixed beforehand. Its measurements are mostly of small molecules, and its desorptions mostly of weakly bound ones, near 200 K. The 55 free-energy barriers to desorption from metals were 22% off, mostly too high, which passes, but is no better than guessing one value for all (rev-vdW-DF2 was 30% off, mostly too low, and misses). Without Au and Ag r²SCAN+rVV10's error is 32%, which would miss. The 31 on bare oxides and graphite were 18% off, which passes (rev-vdW-DF2 was 29% off, and misses). The 20 prefactors of desorption were 1.5 decades off, mostly too high, which only just passes, but is no better than guessing one value for all. The 16 free-energy barriers to a first reaction on metals were 26% off, mostly too low, which misses (rev-vdW-DF2 was 26% off, mostly too low, and misses). The 14 free-energy barriers to a layer's decomposition on metals were 51% off, mostly too high, which misses, and is no better than guessing one value for all (rev-vdW-DF2 was 50% off, and misses). The worst was four times too high, in a perfect layer that left its fragments no free site, and 3 more layers gave no value. The 10 chances that a precursor reacts at a collision were 4.2 decades off, too high in 8, which misses, and is no better than guessing one value for all (rev-vdW-DF2 was 4.0 decades off, too high in 8, and misses). About half of those references are our estimates from the dose that saturates a face, whereas the calculation is for its best site. The 12 chances that H₂ or CH₄ reacts at a collision with a metal were 1.6 decades off, too high in 12, which passes (rev-vdW-DF2 was 1.0 decades off, too high in 10, and passes). The 43 full layers' densities were 27% off, which misses. On metals the outcome was right for 42 of 43 molecules that react on heating, and 18 of 27 that leave whole, which misses. Another 5 of its slowest cases hadn't ended. No rate was checked for a precursor of Mo, Ru or Hf, on a native oxide, or for any precursor on a layer.", "definitions": "Energies are electronic ones, in eV, with no zero-point term. A binding energy, a top and a reaction energy count from the surface and the molecule apart, and are negative where they lie lower. A reaction's top is its highest saddle, or what stands in for one, and its products may lie higher still. Its barrier is that top above the whole molecule's bound state, as it's given. No barrier was searched between that state and the gas or a path's start, so the desorption barrier is taken as the binding's size. A reaction's values are those of the site where its path was followed, and its product may lie lower at another. A table of the fastest reaction's rates takes each method's own fastest at each temperature. But on a layer each reaction's way in from the gas was followed too, and gives the top where it's the harder step. A layer's loss counts from the intact layer, with any co-reactant apart. It's that of one of the better-held molecules, so a weaker one may go sooner, and the last ones later. A method that has no value for it is given r²SCAN+rVV10's in the fates. Those and the uptakes are a freshly dosed layer's, before any co-reactant. A star marks what is bound to the surface, and ·H a molecule or ligand that has taken up a hydrogen.", "rates": {"about": "Rates are by transition-state theory, from each named method's energies on r²SCAN+rVV10's structures, with a value for each temperature. The spread is the range of the methods' logarithms. rev-vdW-DF2 and optB88-vdW are close kin, so their agreement shows little. Gases are ideal, with their translation, rigid rotation, symmetry number and spin. Calculated vibrations are r²SCAN+rVV10's harmonic ones, of the whole molecule and of the surface's light atoms that it engages. A small imaginary one counts as real, and any under 50 cm⁻¹ is raised to that. Estimated vibrations come from a rule of ours, which turns a gas's rigid motions into soft vibrations and is fitted to calculated ones, so their prefactors are only typical ones. On 919 calculated states, most of them outside that fit, it misses the free energy's thermal part by 12% on average (about 13-fold in a rate at 280 °C), and by far more with bulky ligands, so it's shifted to match a like calculated state where there is one. For a bulky precursor that is bonded or reacting on an insulator's layer, that shift instead comes from fits of ours to how tightly its structure is held, made on about 4,000 calculated states. With each face left out in turn, they miss those states' thermal part by 5% on average (about threefold in a rate at 250 °C). They're less sure in the most crowded states, and at a top that is no saddle. Every site is taken to cover 0.2 nm², to match the calculated one, to ignore its neighbours and to trap each molecule that strikes it while it's empty. Desorption follows from that by detailed balance. “At once” marks a constant over kT/h, about 10¹³ s⁻¹, where this theory fails and no spread is given. A reaction's rate is how fast an unreacted site is converted for good, if that were its only reaction. A product can fall back until its by-product leaves, or until a further step uses it up, which is assumed to take a second. Only the time that a site spends unreacted is counted, so a rate can exceed that step's. A layer's group that leaves as a molecule counts as lost only once it's in the gas. An H atom that splits off an arriving molecule on a metal is assumed not to return. The rate includes the wait for a molecule, so it can't exceed the collisions, and methods that all reach that limit may still differ on the barrier. Tunnelling, other conformers and a weakly bound molecule's free gliding are left out, so the spread isn't the whole error. These are single steps on an ideal face, and not rates of growth.", "celsius": [150, 250, 350], "pressures_Pa": {"precursor": 10, "inhibitor": 100, "co-reactant": 100}}, "surfaces": {"Cu(111)": {"is": "bare Cu(111)", "work_function_eV": {"r²SCAN+rVV10": 4.94}}, "HfO₂": {"is": "amorphous HfO₂ with 6.7 OH per nm²", "note": "This is one patch of 1.2 nm² of one glass, whose sites differ from each other and from other patches'.", "slab's_band_edges_from_the_vacuum_eV": {"r²SCAN+rVV10": {"highest_filled": -5.69, "lowest_empty": -1.4}, "HSE06-D3(BJ)": {"highest_filled": -6.39, "lowest_empty": -1.07}}}}, "precursor_on_the_clean_surfaces": {"Cu(111)": {"cell": "1.48 nm², 108 atoms before the gas, 3×3 k-points and 510 eV", "whole_molecule": {"held_by": "3 bonds between its Hf and the face's Cu and 2 bonds between its N and the face's Cu", "shortest_distances_Å": {"its Hf to the face's Cu": 3.02, "its N to the face's Cu": 2.22}, "its_most_stretched_bond": "Hf–N, by 4%", "bader_charge_of_the_bound_molecule_e": 0.11, "binding_energy_eV": {"r²SCAN+rVV10": -1.93, "rev-vdW-DF2": -1.32, "optB88-vdW": -1.54, "spread": "0.61 eV (32%)"}, "vibrations": "calculated", "desorption": {"log10_prefactor_per_second_at_250_C": 21.7, "log10_rate_constant_per_second": {"r²SCAN+rVV10": [-0.3, 3.9, 6.7], "rev-vdW-DF2": [6.9, 9.7, 11.6], "optB88-vdW": [4.3, 7.7, 9.9], "spread": [7.2, 5.8, 4.9]}}}, "fastest_reaction_by_r²SCAN+rVV10_at_250_C": {"equation": "Hf(NEtMe)₄ → C₁₂H₃₁HfN₄* + H*, by C–H scission", "doubts": ["Some of these results are doubtful; see the notes after them."], "sort": "scission of one of its C–H bonds", "lengths_at_its_top_Å": {"C–H, parting": 1.64}, "bader_charge_of_the_gas's_atoms_at_its_end_e": 0.3, "vibrations": "calculated and estimated", "log10_prefactor_per_second_at_250_C": 13.6, "notes_on_the_results": {"doubts": ["By r²SCAN+rVV10 at 250 °C its H could return within a second, so its rate holds only if that H is carried off."]}}, "other_reactions": [{"equation": "Hf(NEtMe)₄ → Hf(NEtMe)₃* + NEtMe*", "doubts": ["Some of these results are doubtful; see the notes after them."], "notes_on_the_results": {"doubts": ["At 250 °C its product mostly falls back.", "Its reaction energy is that of a lower form of the product, to which no way was calculated."]}}]}, "HfO₂": {"cell": "1.19 nm², 105 atoms before the gas, 1×1 k-points and 540 eV", "doubts": ["Some of these results are doubtful; see the notes after them."], "whole_molecule": {"held_by": "1 bond between its Hf and the face's O, 1 bond between its N and the face's Hf and 1 hydrogen bond between its N and the face's H", "shortest_distances_Å": {"its Hf to the face's O": 2.15, "its N to the face's Hf": 2.41, "its N to the face's H": 1.9}, "its_most_stretched_bond": "Hf–N, by 13%", "bader_charge_of_the_bound_molecule_e": 0.06, "binding_energy_eV": {"r²SCAN+rVV10": -2.19, "rev-vdW-DF2": -1.8, "optB88-vdW": -2.23, "HSE06-D3(BJ)": -2.26, "ωB97M-V": -2.36, "spread": "0.56 eV (26%)"}, "vibrations": "calculated", "desorption": {"log10_prefactor_per_second_at_250_C": 23.3, "log10_rate_constant_per_second": {"r²SCAN+rVV10": [-1.6, 3.2, 6.4], "rev-vdW-DF2": [3.2, 7.0, 9.6], "optB88-vdW": [-2.0, 2.9, 6.1], "HSE06-D3(BJ)": [-2.3, 2.6, 5.9], "ωB97M-V": [-3.5, 1.6, 5.1], "spread": [6.7, 5.4, 4.5]}}}, "fastest_reaction_by_r²SCAN+rVV10_at_250_C": {"equation": "O–H* + Hf(NEtMe)₄ → O–Hf(NEtMe)₃* + HNEtMe", "doubts": ["Some of these results are doubtful; see the notes after them."], "sort": "exchange of its NEtMe with the face's O–H", "lengths_at_its_top_Å": {"O–H, parting": 1.12, "H–N, forming": 1.46, "Hf–O, forming": 2.67}, "reaction_energy_with_the_by_product_in_the_gas_eV": {"r²SCAN+rVV10": -2.32, "rev-vdW-DF2": -1.95, "optB88-vdW": -2.33, "HSE06-D3(BJ)": -2.55, "ωB97M-V": -2.5, "spread": "0.60 eV (26%)"}, "vibrations": "calculated", "log10_prefactor_per_second_at_250_C": 12.3, "notes_on_the_results": {"doubts": ["On its path the molecule comes near its periodic image, so the values include that contact."]}}, "other_reactions": [{"equation": "Hf(NEtMe)₄ → HfC₁₂H₃₂N₄(H)*, with what it took from the face in brackets", "doubts": ["Its top is the highest structure on the lowest way through all that DFT's search calculated, and may be no true saddle."]}, {"equation": "Hf(NEtMe)₄ → Hf(NEtMe)₃* + NEtMe*", "notes_on_the_results": {"doubts": ["At 250 °C its product mostly falls back."]}}], "notes_on_the_results": {"doubts": ["The bound molecule comes within 2.6 Å of its periodic image, so its energy includes that contact.", "The face has rearranged under the bound molecule, in that 1 of its Hf–O bonds parted. The binding includes that, and no barrier to it was searched for."]}}}, "inhibitor_on_the_clean_surfaces": {"Cu(111)": {"cell": "0.88 nm², 64 atoms before the gas, 4×4 k-points and 510 eV", "whole_molecule": {"held_by": "no bond or hydrogen bond, going by distances", "shortest_distances_Å": {"its N to the face's Cu": 2.36}, "its_most_stretched_bond": "Si–N, by 4%", "bader_charge_of_the_bound_molecule_e": 0.0, "binding_energy_eV": {"r²SCAN+rVV10": -0.93, "rev-vdW-DF2": -0.66, "optB88-vdW": -0.81, "spread": "0.27 eV (29%)"}, "vibrations": "calculated", "desorption": {"log10_prefactor_per_second_at_250_C": 18.0, "log10_rate_constant_per_second": {"r²SCAN+rVV10": [7.8, 9.7, 11.0], "rev-vdW-DF2": [11.0, 12.4, "at once"], "optB88-vdW": [9.2, 10.9, 12.0], "spread": [3.2, 2.7, null]}}}, "fastest_reaction_by_r²SCAN+rVV10_at_250_C": {"equation": "SiMe₃(NMe₂) → C₅H₁₄NSi* + H*, by C–H scission", "doubts": ["Some of these results are doubtful; see the notes after them."], "sort": "scission of one of its C–H bonds", "lengths_at_its_top_Å": {"C–H, parting": 2.1}, "bader_charge_of_the_gas's_atoms_at_its_end_e": -0.26, "reaction_energy_eV": {"r²SCAN+rVV10": -0.37, "rev-vdW-DF2": -0.09, "optB88-vdW": -0.17, "spread": "0.28 eV (76%)"}, "vibrations": "calculated", "log10_prefactor_per_second_at_250_C": 13.2, "notes_on_the_results": {"doubts": ["By r²SCAN+rVV10 at 250 °C its H could return within a second, so its rate holds only if that H is carried off."]}}, "other_reactions": [{"equation": "SiMe₃(NMe₂) → SiMe₃* + NMe₂*", "r²SCAN+rVV10": {"reaction_energy_eV": -0.45}}]}, "HfO₂": {"cell": "1.19 nm², 105 atoms before the gas, 1×1 k-points and 540 eV", "whole_molecule": {"held_by": "1 bond between its N and the face's Hf", "shortest_distances_Å": {"its N to the face's Hf": 2.73}, "its_most_stretched_bond": "Si–N, by 4%", "bader_charge_of_the_bound_molecule_e": 0.02, "binding_energy_eV": {"r²SCAN+rVV10": -1.17, "rev-vdW-DF2": -0.89, "optB88-vdW": -1.18, "HSE06-D3(BJ)": -1.27, "ωB97M-V": -1.31, "spread": "0.42 eV (36%)"}, "vibrations": "calculated", "desorption": {"log10_prefactor_per_second_at_250_C": 19.3, "log10_rate_constant_per_second": {"r²SCAN+rVV10": [6.9, 9.3, 10.9], "rev-vdW-DF2": [10.4, 12.1, "at once"], "optB88-vdW": [6.9, 9.3, 10.9], "HSE06-D3(BJ)": [5.8, 8.4, 10.1], "ωB97M-V": [5.3, 8.0, 9.8], "spread": [5.1, 4.1, null]}}}, "fastest_reaction_by_r²SCAN+rVV10_at_250_C": {"equation": "O–H* + SiMe₃(NMe₂) → O–SiMe₃* + HNMe₂", "sort": "exchange of its NMe₂ with the face's O–H", "lengths_at_its_top_Å": {"O–H, parting": 1.67, "H–N, forming": 1.04, "Si–O, forming": 1.85}, "reaction_energy_with_the_by_product_in_the_gas_eV": {"r²SCAN+rVV10": -0.96, "rev-vdW-DF2": -0.85, "optB88-vdW": -0.94, "HSE06-D3(BJ)": -1.02, "ωB97M-V": -0.95, "spread": "0.17 eV (18%)"}, "desorption_barrier_of_the_by_product_eV": {"r²SCAN+rVV10": 0.95, "rev-vdW-DF2": 0.84, "optB88-vdW": 1.01, "HSE06-D3(BJ)": 0.97, "ωB97M-V": 0.93, "spread": "0.17 eV (18%)"}, "vibrations": "calculated", "log10_prefactor_per_second_at_250_C": 11.8}, "other_reactions": [{"equation": "SiMe₃(NMe₂) → SiMe₃* + NMe₂*, with further changes of bonds", "doubts": ["Some of these results are doubtful; see the notes after them."], "r²SCAN+rVV10": {"reaction_energy_eV": -1.41}, "notes_on_the_results": {"doubts": ["Bonds other than its own changed too, and the energies include that.", "Its reaction energy is that of a lower form of the product, to which no way was calculated."]}}]}}, "inhibitor_layers": {"Cu(111)": {"form": "a layer of SiC₅H₁₄N from SiMe₃(NMe₂), held by C–Cu bonds (SiMe₃(NMe₂) → SiC₅H₁₄N* + ½ H₂)", "height_Å": 6.2, "bonds_to_the_face": {"C–Cu": {"for_each_molecule": 1.5, "mean_Å": 2.17}, "N–Cu": {"for_each_molecule": 0.2, "mean_Å": 2.19}}, "share_of_the_face_hidden_from_above": 0.98, "widest_opening_from_above_Å": 0.5, "widest_opening_with_one_missing_Å": 5.2, "energy_of_adding_the_first_eV": {"r²SCAN+rVV10": -0.1, "rev-vdW-DF2": 0.21, "optB88-vdW": 0.15, "spread": "0.31 eV (310%)"}, "notes_on_the_results": {"doubts": ["By r²SCAN+rVV10 this form wouldn't be taken up in 100 s at 100 Pa and then stay for a second, between 100 and 300 °C, so the layer may not form.", "At 200 °C, with the inhibitor at 100 Pa and what it gives off at 0.1 Pa, this layer's free energy is about 2.2 eV a cell above that of the clean face, by r²SCAN+rVV10 and a lone molecule's thermal terms. So it would fill only with more of the inhibitor, or less of that gas."]}}, "HfO₂": {"height_Å": 3.5, "bonds_to_the_face": {"Si–O": {"for_each_molecule": 1.0, "mean_Å": 1.66}}, "share_of_the_face_hidden_from_above": 0.76, "widest_opening_from_above_Å": 3.5, "widest_opening_with_one_missing_Å": 5.1, "face's_protons_left_in_the_cell": {"O–H": 5}, "energy_of_adding_the_first_eV": {"r²SCAN+rVV10": -1.02, "rev-vdW-DF2": -0.89, "optB88-vdW": -1.01, "HSE06-D3(BJ)": -1.08, "ωB97M-V": -1.03, "spread": "0.19 eV (19%)"}, "loss_by_heat": {"equation": "C₃H₉OSi* + H* → C₃H₁₀OSi", "note": "In r²SCAN+rVV10 its top is crossed far faster than this, and the rate is set by the escape of what leaves.", "reaction_energy_with_the_by_product_adsorbed_eV": {"r²SCAN+rVV10": 0.79, "rev-vdW-DF2": 0.72, "optB88-vdW": 0.72, "HSE06-D3(BJ)": 0.78, "ωB97M-V": 0.82, "spread": "0.10 eV (13%)"}, "reaction_energy_with_the_by_product_in_the_gas_eV": {"r²SCAN+rVV10": 2.28, "rev-vdW-DF2": 2.02, "optB88-vdW": 2.25, "HSE06-D3(BJ)": 2.31, "ωB97M-V": 2.36, "spread": "0.34 eV (15%)"}, "vibrations": "calculated", "log10_rate_per_molecule_per_second": {"r²SCAN+rVV10": [-7.8, -2.8, 0.5], "rev-vdW-DF2": [-4.7, -0.3, 2.6], "optB88-vdW": [-7.4, 0.8], "HSE06-D3(BJ)": [-8.2, -3.1, 0.3], "ωB97M-V": [-8.7, -3.6, -0.1]}}, "loss_by_H₂O": {"equation": "C₃H₉OSi* + H₂O → C₃H₁₀OSi + OH*", "reaction_energy_with_the_by_product_in_the_gas_eV": {"r²SCAN+rVV10": 0.47, "rev-vdW-DF2": 0.45, "optB88-vdW": 0.6, "HSE06-D3(BJ)": 0.62, "ωB97M-V": 0.55, "spread": "0.17 eV (36%)"}, "vibrations": "calculated", "log10_rate_per_molecule_per_second": {"r²SCAN+rVV10": [0.6, 1.0, 1.1], "rev-vdW-DF2": [0.1, 0.3, 0.5], "optB88-vdW": [0.1, 0.5, 0.7], "HSE06-D3(BJ)": [-0.7, -0.3, 0.0], "ωB97M-V": [-0.4, 0.3, 0.5], "spread": [1.3, 1.3, 1.1]}}}}, "precursor_on_a_full_layer": {"Cu(111)": "It wasn't calculated, since this layer isn't shown to stay at any of these temperatures, by any of the methods.", "HfO₂": {"note": "These take the layer as given, though r²SCAN+rVV10 doesn't show it to stay at 350 °C.", "cell": "1.19 nm², with 141 atoms in the slab and its layer, 1×1 k-points and a cutoff of 540 eV", "not_searched": ["The clean face's reaction Hf(NEtMe)₄ → Hf(NEtMe)₃* + NEtMe* wasn't searched here."], "whole_molecule": {"held_by": "no bond or hydrogen bond, going by distances", "shortest_distances_Å": {"its C to the face's H": 2.45}, "height_of_its_Hf_above_the_undisturbed_layer's_highest_heavy_atom_Å": 1.4, "bader_charge_of_the_bound_molecule_e": 0.01, "binding_energy_eV": {"r²SCAN+rVV10": -0.97, "rev-vdW-DF2": -0.81, "optB88-vdW": -1.31, "HSE06-D3(BJ)": -1.08, "ωB97M-V": -1.13, "spread": "0.50 eV (52%)"}, "vibrations": "estimated", "desorption": {"log10_prefactor_per_second_at_250_C": 20.4, "log10_rate_constant_per_second": {"r²SCAN+rVV10": [10.2, 12.2, "at once"], "rev-vdW-DF2": [12.2, "at once", "at once"], "optB88-vdW": [6.2, 8.9, 10.8], "HSE06-D3(BJ)": [8.9, 11.1, 12.6], "ωB97M-V": [8.3, 10.6, 12.2], "spread": [6.0, null, null]}}}, "other_reactions": [{"equation": "Hf(NEtMe)₄ → HfC₁₂H₃₂N₄(H)*, with what it took from the face in brackets", "doubts": ["Some of these results are doubtful; see the notes after them."], "r²SCAN+rVV10": {"reaction_energy_eV": -0.58}, "notes_on_the_results": {"doubts": ["At 250 °C its product mostly falls back.", "Its saddle wasn't followed down to the reactants and the products.", "Its product has a HfC₁₂H₃₃N₄ with no bond to the face or the layer. Whether that would stay wasn't calculated."]}}, {"equation": "O–[C₃H₉Si]* + Hf(NEtMe)₄ → O–Hf(NEtMe)₃* + [C₃H₉Si]NEtMe, where the inhibitor's group is in square brackets", "doubts": ["Some of these results are doubtful; see the notes after them."], "r²SCAN+rVV10": {"reaction_energy_with_the_by_product_in_the_gas_eV": -0.58}, "notes_on_the_results": {"doubts": ["Other bonds changed too, or an inhibitor was pushed up, and the energies include that."]}}]}}, "precursor_on_a_layer_with_one_molecule_missing": {"Cu(111)": "It wasn't calculated, since this layer isn't shown to stay at any of these temperatures, by any of the methods.", "HfO₂": {"note": "These take the layer as given, though r²SCAN+rVV10 doesn't show it to stay at 350 °C.", "cell": "1.19 nm², with 129 atoms in the slab and its layer, 1×1 k-points and a cutoff of 540 eV", "doubts": ["Some of these results are doubtful; see the notes after them."], "not_searched": ["The clean face's reaction Hf(NEtMe)₄ → Hf(NEtMe)₃* + NEtMe* wasn't searched here."], "whole_molecule": {"held_by": "no bond or hydrogen bond, going by distances", "shortest_distances_Å": {"its H to the face's Hf": 3.14}, "height_of_its_Hf_above_the_undisturbed_layer's_highest_heavy_atom_Å": 0.4, "bader_charge_of_the_bound_molecule_e": 0.01, "binding_energy_eV": {"r²SCAN+rVV10": -1.21, "rev-vdW-DF2": -1.02, "optB88-vdW": -1.57, "HSE06-D3(BJ)": -1.41, "ωB97M-V": -1.4, "spread": "0.55 eV (45%)"}, "vibrations": "estimated", "desorption": {"log10_prefactor_per_second_at_250_C": 20.4, "log10_rate_constant_per_second": {"r²SCAN+rVV10": [7.4, 9.9, 11.6], "rev-vdW-DF2": [9.6, 11.7, 13.1], "optB88-vdW": [3.1, 6.4, 8.7], "HSE06-D3(BJ)": [5.0, 8.0, 10.0], "ωB97M-V": [5.1, 8.1, 10.0], "spread": [6.5, 5.3, 4.4]}}}, "fastest_reaction_by_r²SCAN+rVV10_at_250_C": {"equation": "O–H* + Hf(NEtMe)₄ → O–Hf(NEtMe)₃* + HNEtMe", "sort": "exchange of its NEtMe with the face's O–H", "lengths_at_its_top_Å": {"O–H, parting": 1.15, "H–N, forming": 1.45, "Hf–O, forming": 2.16}, "reaction_energy_with_the_by_product_in_the_gas_eV": {"r²SCAN+rVV10": -1.97, "rev-vdW-DF2": -1.52, "optB88-vdW": -2.01, "HSE06-D3(BJ)": -2.14, "ωB97M-V": -2.21, "spread": "0.69 eV (35%)"}, "desorption_barrier_of_the_by_product_eV": "The products lie under 0.1 eV higher apart than where the path ended, which may be a strained state.", "vibrations": "calculated and estimated", "log10_prefactor_per_second_at_250_C": 8.0}, "other_reactions": [{"equation": "Hf(NEtMe)₄ → HfC₁₂H₃₂N₄(H)*, with what it took from the face in brackets", "doubts": ["Some of these results are doubtful; see the notes after them."], "r²SCAN+rVV10": {"reaction_energy_eV": -1.03}, "notes_on_the_results": {"doubts": ["At 250 °C its product mostly falls back.", "Its product has a HfC₁₂H₃₃N₄ with no bond to the face or the layer. Whether that would stay wasn't calculated.", "Other bonds changed too, or an inhibitor was pushed up, and the energies include that."]}}, {"equation": "O–[C₃H₉Si]* + Hf(NEtMe)₄ → O–Hf(NEtMe)₃* + [C₃H₉Si]NEtMe, where the inhibitor's group is in square brackets, and the product has changes beyond this equation (1 N–H bond formed with the surface's H)", "doubts": ["Some of these results are doubtful; see the notes after them."], "r²SCAN+rVV10": {"reaction_energy_with_the_by_product_in_the_gas_eV": -0.71}, "notes_on_the_results": {"doubts": ["Other bonds changed too, or an inhibitor was pushed up, and the energies include that."]}}], "notes_on_the_results": {"doubts": ["The bound precursor comes within 2.5 Å of its periodic image, so its energy includes that contact."]}}}, "comparison": {"about": "These are calculated steps on ideal slabs, and no forecast of whether or where a film grows, even where the methods agree. A rule that we built on such steps called 22 of 50 published cases of selective deposition rightly (44%), where always saying “no selectivity” gets 25. What follows comes from the same states as the rates above. The precursor's uptake is how often an empty site gains it for at least a second. Where the bound molecule stays that long, every collision is assumed to count, less any that a calculated saddle before that state turns back. Otherwise it's the collisions times the chance of its likeliest reaction that leaves its central atom there. It has a range where a product can fall back or carry that atom off, or where the whole molecule, if it ignored its neighbours, would fill most sites but leaves within a second, as the further step that uses that state up takes a second or no time. Where r²SCAN+rVV10 has a by-product leave within that second, its calculated exit is the further step, and gives no range. By our own criterion the inhibitor stays where a lone molecule takes the layer's form within 100 s at 100 Pa, and then can't return to the gas within a second. A form that loses an H to a metal, or an acidic one to a bare metallic nitride's N or a metal's adsorbed O (whose hop to the metal is assumed), stays instead unless it's over 0.2 eV uphill in free energy, with that H adsorbed or gone as H₂ at 0.1 Pa, and always where we lack the H's energy. The layer is then taken to be complete, unless heat removes one of its molecules, or takes one over the top of a scission on a metal (other than a β hydrogen's), within a second, which may only thin it, and the precursor then has no rate. Nor has it where a form that wouldn't last crosses such a top, or loses one of two fragments other than H, sooner than it returns to the gas. Otherwise, where no form stays the surface is taken to be clean, though a few molecules may still break there, and where only another form does, whose layer wasn't calculated, the precursor has no rate. A layer is full by our own cut-off on what a further molecule gains, and a missing molecule's site is as it was before the inhibitor came. Further bonds, cross-links and reactions of a molecule's leftover ligands are left out, and only a few sorts of loss were searched. A form that has given off a by-product is assumed not to return, though on a hydroxylated oxide it might, by taking a neighbouring OH's proton.", "the_inhibitor's_fate": {"Cu(111)": {"r²SCAN+rVV10": ["doesn't stay", "doesn't stay", "doesn't stay"], "rev-vdW-DF2": ["doesn't stay", "doesn't stay", "doesn't stay"], "optB88-vdW": ["doesn't stay", "doesn't stay", "doesn't stay"]}, "HfO₂": {"r²SCAN+rVV10": ["stays", "stays", "thins or decomposes"], "rev-vdW-DF2": ["stays", "stays", "thins or decomposes"], "optB88-vdW": ["stays", "stays", "thins or decomposes"], "HSE06-D3(BJ)": ["stays", "stays", "thins or decomposes"], "ωB97M-V": ["stays", "stays", "stays"]}}, "log10_of_the_precursor's_uptake_on_Cu(111)_over_that_on_HfO₂": {"without the inhibitor": {"r²SCAN+rVV10": [0.0, 0.0, 0.0], "rev-vdW-DF2": [0.0, -0.4, -1.5], "optB88-vdW": [0.0, 0.0, -0.3], "spread": [0.0, 0.4, 1.5]}}, "at_250_C": {"the inhibitor": "By r²SCAN+rVV10, on Cu(111) the inhibitor doesn't stay, and on HfO₂ it stays. On HfO₂ heat removes a better-held molecule of the layer in about 10^3 s (C₃H₉OSi* + H* → C₃H₁₀OSi, +2.3 eV). What that leaves can differ from the calculated gap. On HfO₂ H₂O removes a better-held molecule of the layer in about 10^-1 s (C₃H₉OSi* + H₂O → C₃H₁₀OSi + OH*, +0.5 eV). What that leaves can differ from the calculated gap. On HfO₂ one more molecule would still lower the free energy, by about 0.8 eV, so a real layer is probably denser, and may block better. The film's own surface is like HfO₂, so in this model further doses of the inhibitor would fare on the film as they do there.", "without the inhibitor": "By r²SCAN+rVV10, on Cu(111) the precursor is taken up by reacting (Hf(NEtMe)₄ → C₁₂H₃₁HfN₄* + H*, by C–H scission), at about 10^4 s⁻¹. On Cu(111) that holds only if the H that it loses doesn't return. On HfO₂ the precursor is taken up by reacting (O–H* + Hf(NEtMe)₄ → O–Hf(NEtMe)₃* + HNEtMe), at about 10^4 s⁻¹. Its calculated uptake is within tenfold on the two by all 3 methods. It's over 1 s⁻¹ on both by all 3 methods."}}, "run_times": {"about": "Measured hours of all the calculations that this pair draws on, most of which other records share. A card is a GPU.", "programs": ["dft", "dft", "PET-MAD-S 1.6.0", "simple-dftd3 1.7"], "r²SCAN+rVV10": {"core_hours": 2046.34}, "rev-vdW-DF2": {"core_hours": 112.02}, "optB88-vdW": {"core_hours": 111.4}, "HSE06-D3(BJ)": {"core_hours": 13.72, "card_hours": 0.41}, "ωB97M-V": {"core_hours": 36.06, "card_hours": 0.94}, "searches, and other runs": {"core_hours": 708.97, "card_hours": 0.31}}}